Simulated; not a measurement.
{"formula": "LaY2Ni9", "space_group": "R-3m", "property": "magnetic ground state among collinear orders", "method": {"name": "r²SCAN", "program": "dft", "known_error": "On metals of V to Ni other than oxides and halides in our tests, it told rightly whether a magnet has a net moment or is an antiferromagnet in 82 of 96, made strong magnets' net moments 14% too large on average, and gave moments to 13 of 22 that have no magnetic order. Its competing phases and elements may have used one too. Put on one zero, their energies agreed within 0.13 meV per atom in nine of ten, but about one magnetic run in fifty ended in another state."}, "notes": ["The moments are spins alone, and a site's is that within a sphere whose radius is about 0.4 of its atom's shortest bond.", "A label such as Ni1 counts that element's sites, in the structure's order.", "Moments that are too large can reverse the polarisation's sign, as they do in iron.", "In our tests r²SCAN made most magnetic metals' net moments too large, a few by over half. A weak moment can be several times too large, and even a large one may not be real."], "caution": "Some of these results are doubtful; see the notes after them.", "values": {"magnetic_order": "ferromagnetic", "kind_of_order_is_decided_in_this_method": true, "net_moment_μB_per_formula_unit": 1.65, "magnetisation_T": 0.11, "site_moments_μB": {"La": -0.05, "Y": -0.05, "Ni1": 0.18, "Ni2": 0.3, "Ni3": 0.25}, "spin_polarisation_at_fermi_level_percent": -39, "list_of_orders": [{"order": "parallel spins", "energy_meV_per_magnetic_atom": 0}, {"order": "no moments", "energy_meV_per_magnetic_atom": 6.4}]}, "structure": {"cell": {"a": 4.987, "c": 24.167}, "sites": [["La", "3a", 0, 0, 0], ["Y", "6c", 0, 0, 0.1398], ["Ni", "3b", 0, 0, 0.5], ["Ni", "6c", 0, 0, 0.333], ["Ni", "18h", 0.1661, 0.8339, 0.2505]], "relaxed_in": "r²SCAN", "starting_structure": "a calculated one from the Open Quantum Materials Database"}, "ground_state": {"method": "r²SCAN", "program": "dft", "energy_above_hull_meV_per_atom": 5}, "notes_on_the_results": {"notes": ["By their coarse meshes of k-points, the list's energies can be several meV off.", "The polarisation is averaged over about 0.1 eV, and is negative since it favours the minority spin.", "DFT often gives a metal weak moments that the real one lacks, so this one's may not be real.", "This is the lowest state found from seven collinear starts. The list's distances and energies, per Ni, are from rougher runs with fewer k-points, on the structure relaxed from parallel spins. With the two compared states relaxed and with the full k-points, the best other state lies 5.9 meV per Ni higher."]}}